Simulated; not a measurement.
{"formula": "La4IrSn", "space_group": "C2/c", "property": "Mössbauer parameters", "of": {"nucleus": "119Sn"}, "method": {"name": "r²SCAN", "program": "dft", "known_error": "In our tests its isomer shifts missed 27 measured ones by 0.12 mm/s on average, and its splittings were typically a quarter off, and too large for tin(II)."}, "notes": ["The parameters are for atoms at rest. Velocities are for the γ ray of 23.87 keV. The splitting has the sign of eQVzz, for the excited level's tabulated quadrupole moment Q of −132 mb (Stone, IAEA, INDC(NDS)-0833, 2021).", "The isomer shift is against CaSnO₃ or SnO₂, from the density at the nucleus by a straight line that is fitted to the measured shifts of 27 sites. How well it ranks similar crystals hasn't been tested.", "Spin–orbit coupling is left out, which can move the gradients at and beside Ir and Sn. In our tests it moved some heavy elements' by next to nothing, and Bi's in Bi₂Se₃ by over half."], "values": {"sites": {"Sn": {"isomer_shift_mm_per_s": 1.86, "quadrupole_splitting_mm_per_s": -0.43, "Vzz_1e21_V_per_m2": 5.11, "asymmetry": 0.16, "Vzz_axis": "at 64° to its shortest bond (to La)"}}}, "structure": {"cell": {"a": 16.223, "b": 5.96, "c": 8.246, "beta": 105.62}, "sites": [["La", "8f", 0.0774, 0.1509, 0.9373], ["La", "8f", 0.1795, 0.3703, 0.638], ["Ir", "4c", 0.25, 0.25, 0], ["Sn", "4e", 0, 0.353, 0.25]], "relaxed_in": "r²SCAN", "starting_structure": "a calculated one from the Alexandria database"}, "ground_state": {"method": "r²SCAN", "program": "dft", "energy_above_hull_meV_per_atom": 95, "magnetic_order": "none"}, "notes_on_the_results": {"notes": ["By Löwdin's projections, Sn's valence shell holds 1.40 s and 3.06 p electrons, of which the p orbital along the axis of Vzz holds 1.03 electrons, and the two across it 1.01 each on average. These counts move charge from anions to cations, so they compare only between sites with like neighbours, and to about 0.03 electron. In our tests an imbalance of under 0.2 electron followed the gradient poorly. In a few test crystals an s electron was worth about +3.6 mm/s of shift, and a p electron −0.4."]}, "run_times": {"this_property": ["r²SCAN single point with electric field gradients, 2 runs (12 atoms): 24 s (240 k-points) and 60 s (512 k-points) on 16 vCPUs (Intel Xeon).", "r²SCAN single point (12 atoms, 240 k-points): 51 s on 16 vCPUs (Intel Xeon).", "Together these used 36 vCPU-minutes."]}}